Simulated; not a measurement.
{"formula": "CsAgCdTe2", "space_group": "I-4m2", "property": "relaxed structure and formation energy", "method": {"name": "r²SCAN+rVV10", "program": "dft"}, "notes": ["A learned potential took the relaxation's first steps, and DFT finished it. No distortion of lower symmetry was looked for, except any that an order of spins or orbitals brings, so the crystal may be unstable against one.", "The values with spin–orbit coupling rest on a further run, with no atom moved. All the others leave it out.", "The hull is built from a list of measured and predicted phases of these elements, in the same method. Most of those were relaxed by a learned potential and then loosely by DFT, which in a few left the potential's cell as it was.", "In our tests the cohesive energies of 22 transition metals missed by 0.4 eV per atom on average, and a compound carries its elements' errors in proportion.", "The formation energy is relative to bcc Cs, fcc Ag, hcp Cd and trigonal Te.", "Our list of phases has no other structure of this formula, so none was compared.", "r²SCAN+rVV10 puts Cu's and Ag's filled d levels too high, so such a compound's gap is typically 0.6 to 1.1 eV too narrow, and can close.", "With spin–orbit coupling a gap in r²SCAN+rVV10 is usually too narrow, so it needn't be nearer the real one than the gap without."], "structure": {"cell": {"a": 4.586, "c": 15.754}, "sites": [["Cs", "2a", 0, 0, 0], ["Ag", "2c", 0, 0.5, 0.25], ["Cd", "2d", 0, 0.5, 0.75], ["Te", "4e", 0, 0, 0.3619]], "relaxed_in": "r²SCAN+rVV10", "before_relaxation": {"source": "a guess, made by putting other elements into another crystal's structure, and relaxing or resizing it with learned potentials", "space_group": "I-4m2", "cell": {"a": 4.642, "c": 15.827}, "sites": [["Cs", "2a", 0, 0, 0], ["Ag", "2c", 0, 0.5, 0.25], ["Cd", "2d", 0, 0.5, 0.75], ["Te", "4e", 0, 0, 0.3596]]}}, "values": {"formation_energy_eV_per_atom": -0.724, "energy_above_hull_meV_per_atom": 0, "cohesive_energy_eV_per_atom": 2.78, "band_gap_eV": 1.46, "gap_is_direct": true, "least_direct_gap_eV": 1.46, "density_g_per_cm3": 6.1, "volume_Å3_per_atom": 33.13, "magnetic_order": "none", "formation_energy_with_spin_orbit_eV_per_atom": -0.718, "band_gap_with_spin_orbit_eV": 1.25, "least_direct_gap_with_spin_orbit_eV": 1.25, "dimensions_of_bonding": 3, "is_polar": false, "nearest_neighbours_Å": {"Ag–Te": 2.89, "Cd–Te": 2.89, "Cs–Te": 3.9}, "neighbours": {"Cs": "8 Te at 3.90 Å [CsTe₈ cube]", "Ag": "4 Te at 2.89 Å and 4 Cd at 3.24 Å [AgTe₄ tetrahedron, angles 105 to 112°]", "Cd": "4 Te at 2.89 Å and 4 Ag at 3.24 Å [CdTe₄ tetrahedron, angles 105 to 112°]", "Te": "2 Ag at 2.89 Å, 2 Cd at 2.89 Å and 4 Cs at 3.90 Å"}, "lowest_mixture_of_other_formulas": [{"formula": "Cs2Cd3Te4", "space_group": "Ibam", "share_of_atoms": 0.6, "formation_energy_eV_per_atom": -0.872, "structure_is_from": "the Materials Project"}, {"formula": "CsAg3Te2", "space_group": "C2/m", "share_of_atoms": 0.4, "formation_energy_eV_per_atom": -0.478, "structure_is_from": "the Materials Project"}], "energy_above_that_mixture_meV_per_atom": -10}, "notes_on_the_results": {"notes": ["Through its 4 Te, Ag shares edges with 4 Cd, and corners with 4 Ag (Ag–Te–Ag 105°). Through its 4 Te, Cd shares edges with 4 Ag, and corners with 4 Cd (Cd–Te–Cd 105°). That count leaves out Cs.", "The relaxed crystal is itself among the listed phases, one built by analogy with a form of CsLiCdTe₂.", "No moments survive from a start with parallel spins.", "The band gap is direct, at Γ."], "on_the_method": {"known_error": "On compounds with a large volume per atom in our tests, it missed measured formation enthalpies by 0.06 eV per atom and volumes by 1.7% on average. Its competing phases and elements may have used any of our builds. Put on one zero, their energies agreed within 0.13 meV per atom in nine of ten, but about one magnetic run in fifty ended in another state."}}, "run_times": {"relaxation_and_ground_state": ["The learned potential PET-MAD, first guess at the structure, which DFT may not use (5 atoms): 9 s on 4 vCPUs (Intel Xeon).", "r²SCAN+rVV10 single point, 3 runs (5 atoms): from 7 s (75 k-points, spin-polarised) to 8 s (36 k-points) on 4 vCPUs, summing to 23 s.", "r²SCAN+rVV10 relaxation (5 atoms, 75 k-points, 5 steps): 9 s on 4 vCPUs (AMD EPYC).", "r²SCAN+rVV10 single point with band energies, 6 runs (5 atoms, 75 k-points): from 6 s (bands at 3 k-points) to 20 s (bands at 54 k-points) on 4 vCPUs, summing to 66 s.", "r²SCAN+rVV10+SOC single point with band energies (5 atoms, 36 k-points, bands at 8 k-points): 9 s on 4 vCPUs (AMD EPYC).", "r²SCAN+rVV10+SOC single point with band energies (5 atoms, 36 k-points, with a search for the band edges over many further k-points): 5 s on 16 vCPUs (AMD EPYC).", "Together these used 9.1 vCPU-minutes."]}}